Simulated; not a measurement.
{"formula": "AgSb", "space_group": "P-1", "property": "optical response and colour of a metal", "method": {"name": "r²SCAN", "program": "dft", "known_error": "In our tests on 21 metals, its reflectance near 633 nm missed the measured one by 4 percentage points in the median, but by 19 to 28 in copper, TiN and AuAl₂, and in an earlier test by 38 in VN."}, "notes": ["The spectrum is that of independent particles, without local fields or spin–orbit coupling. The free electrons' damping isn't calculated, but taken as 0.1 eV. The transitions between bands are smeared by 0.1 eV, and their lifetimes, which would smooth peaks and dips, are left out.", "A reflectance is a flat surface's at normal incidence, and the colour is that of its mirror reflection in daylight. They and ε are means over polarisations. The film is free-standing and has that mean ε, and the sunlight is AM1.5G. The sphere is far smaller than the wavelength, and a value for a range is a mean over photon energy. The dip is the lowest clear local minimum from 390 to 750 nm, and its place is only rough.", "r²SCAN puts the filled d bands of Ag too high, so any transitions from them begin too low, in a true metal by some tenths of an eV.", "The lowest plasmon is taken as the first energy at which ε₁ rises through zero with an ε₂ under 2, or under 5 if that zero is sharp. The strongest peak of energy loss can lie far higher. Over 8 eV ε₁ often grazes zero, so the plasmon can be many eV wide, and another zero could have counted. Its energy hasn't been tested against measurement."], "values": {"unscreened_plasma_energy_of_free_electrons_eV": 5.66, "least_unscreened_plasma_energy_over_polarisations_eV": 2.74, "polarisation_of_plasmon_and_onset": "in the direction in which the crystal conducts best", "lowest_plasmon_eV": 11.76, "interband_onset_eV": null, "reflectance_percent": {"450 nm": 59, "550 nm": 58, "633 nm": 56, "650 nm": 56}, "permittivity_at_633_nm": {"ε1": 2.2, "ε2": 23}, "dip_in_reflectance": {"wavelength_nm": 630, "reflectance_percent": 56}, "interband_ε2": {"0.5 eV": 20, "0.75 eV": 22, "1 eV": 21, "1.25 eV": 22, "1.5 eV": 22, "2 eV": 23, "3 eV": 16, "5 eV": 5.3}, "colour_CIELAB": {"L*": 81, "a*": -1, "b*": -1, "C*": 2}, "sunlight_absorbed_by_an_opaque_piece_percent": 37, "daylight_through_a_10_nm_film_percent": 19, "width_of_hyperbolic_range_eV": 0.66, "absorption_of_a_small_sphere_in_water_um2_per_um3": {"400 to 700 nm": 13, "700 to 1350 nm": 4.7}, "mean_interband_ε2_from_800_to_2500_nm": 22}, "structure": {"cell": {"a": 4.457, "b": 4.736, "c": 5.103, "alpha": 110.84, "beta": 94.36, "gamma": 103.71}, "sites": [["Ag", "2i", 0.1602, 0.0244, 0.2804], ["Sb", "2i", 0.3018, 0.5661, 0.8054]], "relaxed_in": "r²SCAN", "starting_structure": "a calculated one from the Alexandria database"}, "ground_state": {"method": "r²SCAN", "program": "dft", "energy_above_hull_meV_per_atom": 121, "magnetic_order": "none"}, "notes_on_the_results": {"notes": ["The free electrons' plasma energy is 5.66 eV (6.9 at 49° from a, 6.4 at 52° from c and 2.7 at 47° from a). The plasmon is given for light polarised in the direction in which the crystal conducts best. With the transitions between bands, the lowest plasmon lies at 11.76 eV, where that polarisation's ε₁ rises through zero and ε₂, with the free electrons' part, is 1.1.", "Up to 8 eV, the mean ε₂ of the transitions between bands has a local peak of 23 at 2.1 eV. For light polarised in the direction in which the crystal conducts best, the ε₂ of the transitions between bands is already over 1 at 0.3 eV, the lowest energy that is looked at, so no onset is given. A clear window, in which it stays under 1 just above the plasmon, is looked for only where the plasmon lies under 5 eV.", "At 633 nm, by axis, ε is −5.5 + 22i at 42° from a, −2.7 + 15i at 55° from c and 15 + 30i at 45° from b. Depending on the polarisation, the reflectance runs from 51 to 60%, a contrast of 9 points.", "The absorption of a small sphere of it in water has no strong, clear peak between 0.5 and 5 eV, but rises to 105 μm² per μm³ by 5 eV. The sphere's plasmon needs ε₁ near −3.5 and a small ε₂.", "From 0.55 eV to 1.21 eV the crystal is hyperbolic: ε₁ is negative for one polarisation and positive for another, and in both larger in size than ε₂. The loss matters least at 0.73 eV, where ε is −71 + 39i at 47° from b and 23 + 14i at 47° from a. Its lower end is set by the positive ε₁, and just beyond it ε is 11 + 12i at 47° from a. Its upper end is set by the negative ε₁, and just beyond it ε is −21 + 21i at 46° from b."]}, "run_times": {"this_property": ["r²SCAN single point with independent-particle optics (4 atoms, 630 k-points, 63 bands, k·p interpolation between the k-points): 1.9 min on 4 vCPUs (Intel Xeon)."]}}